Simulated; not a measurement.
{"step": "(MeCp)* + O* → cyclo[C(CH2)CHCHCHCH]* + OH*", "abbreviations": {"MeCp": "methylcyclopentadienyl, C6H7"}, "face": "Rh(111)", "about": "Part of a network of reactions for the thermal atomic layer deposition of Rh on itself. The slab was cut from the crystal at rev-vdW-DF2's lattice (a = 3.811 Å), and is 6.6 Å thick, with its lowest 50% of atoms held. In rev-vdW-DF2's tests of this slab with Cl, CO and an adatom, a finer k-mesh than the energies' moved an energy of adsorption by up to 0.01 eV (0.6%), a wider cell (where the site was the same) by 0.04 eV (2.1%), and more held layers by 0.06 eV (3.0%), where the percentages are of those energies' mean size. The clean slab has no moment in rev-vdW-DF2, but r²SCAN+rVV10 has a magnetic state that is 3 meV an atom lower, which isn't used.", "method": "Plane-wave PAW DFT in our DFT code. rev-vdW-DF2 made the structures and vibrations, from starts that learned potentials proposed, and r²SCAN+rVV10, optB88-vdW and RPBE are single points on those structures. optB88-vdW is close kin to rev-vdW-DF2, so their agreement shows little, and RPBE has no dispersion, so it binds large fragments too weakly. A star marks what is adsorbed. Each fragment is alone in its cell on a clean face, where a film that grows is crowded and rough. Energies are electronic, with no zero-point energy unless they say so. The slab is Rh64, with its lowest 32 atoms held, in a cell of 1.01 nm² by 25 Å, with a dipole correction. Its k-mesh is 2×2 shifted for structures and 3×3 shifted for energies, which are extrapolated from a Gaussian smearing of 0.2 eV. Each energy had a search for lower electronic states. rev-vdW-DF2's also tested for a magnet, and the other methods have spin only where it found one. Wavenumbers are with the slab held still, so by the reduced mass the stretch of a bond to one of its atoms is too low, by up to about half where that atom is much the lighter. Reactants and products are each at their lowest found, and apart, from runs that aren't among those timed here. Atoms count as bonded within 1.22 times the sum of their covalent radii plus 0.1 Å, and hollows of different stacking aren't told apart.", "search": "The learned potential PET-MAD began 18 scans and 40 guesses with the bonds half made, and refined the lowest, which it also tried at 24 other places. Another learned potential climbed from 32 copies of the lowest tops. DFT tried 3 of the lowest paths, and a lower one may exist. Moves between sites and conformers are taken to be faster than the step. One calculator jumped between all these structures, which is the likely cause of any warning on its trajectory's energy.", "known_errors": ["Against 15 barriers of small molecules on Ru, Rh, Ir and NiAl, derived from measurements (three are those of functionals that match molecular beams, one of them RPBE), the mean absolute error was 0.41 eV (46% of the mean size) in rev-vdW-DF2, 0.50 (55%) in r²SCAN+rVV10, 0.35 (39%) in optB88-vdW and 0.16 (18%) in RPBE. On average rev-vdW-DF2 put the 7 from the gas 0.56 eV (77%) too low, the 5 splittings on the surface 0.29 eV (31%) too low and the 3 recombinations 0.28 eV (22%) too high. In rev-vdW-DF2, 29 differences between them of over 0.2 eV (0.87 on average) were 58% off, and 86% had the right sign. So rev-vdW-DF2 missed our pass mark (0.2 eV and 25%, with differences under 50% off and 85% right in sign). RPBE met it. Trends between faces are barely tested. No measured case had a halogen, a precursor or a large ligand, or was on Mo or a silicide.", "A random 162 steps were searched again on PET-MAD alone, about three times as hard and from another seed. In rev-vdW-DF2 its top was over 0.1 eV lower (about 14% of a typical barrier) in 24, and that much higher in 11. Only 10 of the lower ones were converged saddles that lead to the products, and those were at most 0.5 eV lower.", "As a test of the program alone, VASP made r²SCAN+rVV10 single points on the same structures for 1099 steps of smaller fragments without spin. Its barriers differed from our DFT code's by a mean 0.004 eV (0.6% of their mean size), and by at most 0.03."], "outcome": "The top is a saddle that was converged on DFT's forces, with a negative curvature along its mode. DFT relaxations from its two sides gave the structures before and after it. Those could stop at 0.05 eV/Å, so either may be a shelf and no true minimum.", "top_above_the_reactants_eV": {"rev-vdW-DF2": 1.1, "r²SCAN+rVV10": 1.16, "optB88-vdW": 1.11, "RPBE": 1.16, "range": "0.06 eV, 5% of their mean size (0.06 eV without RPBE)"}, "reaction_energy_eV": {"rev-vdW-DF2": -0.13, "r²SCAN+rVV10": -0.23, "optB88-vdW": -0.09, "RPBE": 0.09, "range": "0.32 eV, 237% of their mean size (0.14 eV without RPBE)", "signs": "differ, but only by RPBE's"}, "rates": {"about": "By transition-state theory, at kT/h over the highest in free energy of the top and the two sides, with no tunnelling, diffusion or count of equivalent paths. Where two fragments meet, a constant is per site, and is to be multiplied by both coverages. The adsorbate's atoms vibrate harmonically on a rigid slab, with imaginary modes and those under 50 cm⁻¹ raised to that, which understates the entropy of what is loosely bound.", "°C": [200, 300, 400], "forward": {"rev-vdW-DF2_zero_point_change_to_the_top_eV": -0.14, "rev-vdW-DF2_prefactor_over_the_top_at_300_°C_per_s": "3.0e+12", "log10_rate_constant_per_s": {"rev-vdW-DF2": [2.2, 4.1, 5.3], "r²SCAN+rVV10": [1.6, 3.6, 4.9], "optB88-vdW": [2.1, 4.0, 5.3], "RPBE": [1.6, 3.6, 4.9], "range": [0.6, 0.5, 0.4], "range_without_RPBE": [0.6, 0.5, 0.4]}}, "backward": {"rev-vdW-DF2_zero_point_change_to_the_top_eV": -0.11, "rev-vdW-DF2_prefactor_over_the_top_at_300_°C_per_s": "3.8e+12", "log10_rate_constant_per_s": {"rev-vdW-DF2": [0.7, 2.8, 4.2], "r²SCAN+rVV10": [-0.9, 1.4, 3.1], "optB88-vdW": [1.0, 3.0, 4.5], "RPBE": [2.4, 4.2, 5.4], "range": [3.3, 2.8, 2.3], "range_without_RPBE": [1.9, 1.6, 1.4]}}}, "in_rev-vdW-DF2": {"apart": {"(MeCp)*": "C to 1 Rh (×5)", "O*": "O to 3 Rh", "cyclo[C(CH2)CHCHCHCH]*": "C to 1 Rh (×5)", "OH*": "O to 3 Rh"}, "along_the_path": {"before": {"eV_against_the_top_on_the_structures_mesh": -1.12, "parting_C1–H4_Å": 1.1, "forming_H4–O14_Å": 2.48, "bonded": "C to 1 Rh (×5); O to 3 Rh"}, "top": {"eV_against_the_top_on_the_structures_mesh": 0.0, "parting_C1–H4_Å": 1.48, "forming_H4–O14_Å": 1.12, "bonded": "C to 1 Rh (×4); O to 3 Rh"}, "after": {"eV_against_the_top_on_the_structures_mesh": -0.03, "parting_C1–H4_Å": 1.76, "forming_H4–O14_Å": 1.02, "bonded": "C to 1 Rh (×4); O to 3 Rh"}}, "at_the_top": {"bonds_to_the_slab_Å": {"C6–Rh(s)": [2.17], "C8–Rh(s)": [2.1], "C10–Rh(s)": [2.24], "C12–Rh(s)": [2.17], "O14–Rh(s)": [2.07, 2.11, 2.11]}, "own_bonds_Å": {"C1–C5": 1.39, "C5–C6": 1.46, "C6–C8": 1.49, "C8–C10": 1.47, "C5–C12": 1.47, "C10–C12": 1.44}, "bader_charge_e": -0.71, "bader_charges_e": {"C1": -0.15, "C5": -0.01, "C6": -0.1, "C8": -0.08, "C10": -0.1, "C12": -0.09, "O14": -0.94}, "work_function_eV": {"clean": 5.43, "with_it": 4.48}, "d_band_centre_of_the_bonded_atoms_when_clean_eV": -1.77, "largest_move_of_a_slab_atom_Å": 0.18, "wavenumbers_cm-1": "719i 88 115 132 247 287 302 321 364 409 414 573 584 603 614 668 740 790 807 851 886 894 920 921 946 985 1023 1080 1185 1202 1241 1267 1305 1310 1401 1563 3006 3015 3026 3047 3085 3107", "structure_Å": "C1 0.00 0.00 3.40; H2 0.58 0.80 3.86; H3 -0.92 -0.30 3.91; H4 -0.64 0.82 2.34; C5 0.68 -0.96 2.65; C6 2.08 -0.89 2.21; H7 2.74 -0.15 2.67; C8 2.55 -2.30 2.06; H9 3.45 -2.63 2.59; C10 1.34 -3.14 2.09; H11 1.37 -4.20 2.36; C12 0.19 -2.30 2.32; H13 -0.76 -2.67 2.73; O14 -1.00 1.29 1.39; Rh(s) 1.73 -0.29 0.16; Rh(s) 3.05 -2.61 0.05; Rh(s) 0.29 -2.63 0.18; Rh(s) -1.04 -0.28 0.00; Rh(s) -2.41 2.07 0.05; Rh(s) 0.36 2.06 0.04"}}, "run_times": ["a search for a fragment's poses with the learned potential PET-MAD (77 atoms): 605 s on 16 vCPUs (AMD EPYC).", "a search for a step's saddles with the learned potential PET-MAD (78 atoms): 1,005 s on 16 vCPUs (Intel Xeon).", "rev-vdW-DF2 search for a saddle and its ends in our DFT code, with the learned potential PET-MAD choosing the steps (78 atoms): 786 s on 16 vCPUs (AMD EPYC).", "rev-vdW-DF2 relaxation of a slab in our DFT code (64 atoms): 27 s on 16 vCPUs (AMD EPYC).", "rev-vdW-DF2 single point on a slab in our DFT code, with a search for lower electronic states, 3 runs (64 to 78 atoms): 18 to 314 s each on 16 vCPUs (AMD EPYC).", "r²SCAN+rVV10 single point on a slab in our DFT code, with a search for lower electronic states, 2 runs (64 to 78 atoms): 101 to 217 s each on 16 vCPUs (AMD EPYC, Intel Xeon).", "optB88-vdW single point on a slab in our DFT code, with a search for lower electronic states, 2 runs (64 to 78 atoms): 40 to 49 s each on 16 vCPUs (AMD EPYC).", "RPBE single point on a slab in our DFT code, with a search for lower electronic states, 2 runs (64 to 78 atoms): 29 to 41 s each on 16 vCPUs (AMD EPYC).", "searches for saddles and their ends with a learned potential, and not DFT (78 atoms): 11 s on one shared H100.", "rev-vdW-DF2 force constants of an adsorbate by finite differences in our DFT code, 3 runs (78 atoms): 429 to 1,419 s each on 16 vCPUs (AMD EPYC, Intel Xeon)."]}